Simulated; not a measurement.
{"formula": "Mg3Sn(CO3)4", "space_group": "R32", "property": "Pockels effect", "method": {"name": "r²SCAN perturbation theory for χ⁽²⁾, the Raman tensors, the Born charges and the vibrations at Γ, in a clamped cell at 0 K and at low optical frequency", "program": "The DFT code, with our own scripts for combining those by Veithen, Gonze and Ghosez's formula", "known_error": "In our tests of χ⁽²⁾, from which the electrons' part follows, on 17 crystals with gaps over 1.5 eV in r²SCAN, a main entry was typically 15% from the one measured with infrared light and at worst 3 times it, in NaNO₂, and small entries were far rougher."}, "notes": ["The electrons' response keeps r²SCAN's own gap, which is about 4.4 eV on its k-mesh, though a mesh can miss the band edges. The electrons' part of r doesn't rest on the vibrations, and is given for its own best directions.", "The values leave out spin–orbit coupling.", "The remaining notes are on the crystal's structure and ground state.", "The gap in r²SCAN is typically 20 to 30% too narrow, by our tests.", "With spin–orbit coupling a gap in r²SCAN is usually too narrow, so it needn't be nearer the real one than the gap without."], "structure": {"cell": {"a": 9.58, "c": 7.885}, "sites": [["Mg", "9d", 0.5465, 0, 0], ["Sn", "3a", 0, 0, 0], ["C", "3b", 0, 0, 0.5], ["C", "9e", 0.4536, 0, 0.5], ["O", "9e", 0.5884, 0, 0.5], ["O", "9e", 0.8655, 0, 0.5], ["O", "18f", 0.0113, 0.2122, 0.1902]], "relaxed_in": "r²SCAN", "starting_structure": "a calculated one from the Alexandria database"}, "values": {"largest_r_pm_per_V": null, "largest_n3r_pm_per_V": null, "largest_n3r_over_the_permittivity_along_the_field_pm_per_V": null, "largest_electrons_part_pm_per_V": 0.9, "refractive_indices_for_light_polarised": {"across c": 1.824, "along c": 1.619}}, "ground_state": {"method": "r²SCAN", "program": "dft", "energy_above_hull_meV_per_atom": 59, "magnetic_order": "none"}, "notes_on_the_results": {"notes": ["No r is given. A vibration at Γ is imaginary, at 63i cm⁻¹, so in r²SCAN the crystal would distort, unless zero-point motion or heat holds it. The ions' response is given only at a minimum. That vibration's kinetic energy is 81% O and 11% Sn. Moving the atoms along the vibration at 63i cm⁻¹ would lower the space group to R3."]}, "run_times": {"this_property": ["r²SCAN DFPT Raman tensors and χ⁽²⁾ with their ground state (20 atoms, 3×3×3 k-mesh, further k-points of its own for the field's response): 38 s on 16 vCPUs (Intel Xeon).", "r²SCAN DFPT Γ-point phonons, permittivity and Born charges with their ground state (20 atoms, 54 k-points, further k-points of its own for the field's response): 23 s on 16 vCPUs (AMD EPYC).", "Together these used 16 vCPU-minutes."]}}